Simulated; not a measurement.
{"material": "Ir(001) on La-ended La₂SiO₅(010) (X1 oxyorthosilicate structure)", "family": "metal films on oxides and halides", "design": {"metal": "Ir(001)", "substrate": "La2SiO5(010):La"}, "interface": "Ir(001) on La-ended La₂SiO₅(010) (X1 oxyorthosilicate structure)", "metal_structure": "fcc", "model": "A clean film on a clean face, at 0 K. It is strained to a common cell with at least six of its atoms to a layer, and never to a smaller one or a multiple of that, even where the two lattices match, so it usually meets the face at many different sites. The work of adhesion is the work to part them, or twice the metal's surface energy if that is less. The contact angle follows from it by the Young–Dupré equation.", "method": "r²SCAN+rVV10 with PAW at 450 eV, in the DFT code. The learned potential PET-MAD searched for the face's reconstruction and the film's placing, and DFT relaxed the lowest that it found, with the ceramic's lower half held and the film's outer layers rigid. There is no dipole correction. Each material's crystal and surface energy, and an insulator's band edges, were calculated once beforehand, and aren't among this design's timed runs.", "check_against_measurements": {"summary": "The work of adhesion was compared with published wetting, mostly read at second hand (Harding 1970, Ogino 1973, Li 1992, Gladkikh 2015, and others). Nearly all is of liquid drops, whose works were divided by 0.78, the median ratio of the liquids' measured tensions to the calculated surface energies. On 46 pairs, changes were 0.73 J/m² off, against 0.84 for predicting none, but changes of substrate alone were no better than predicting none, and Fe, Co and Ni on silica came out about 1 J/m² too low. So the least change is supported only for a change of metal. A single contact angle, fitted to all pairs, does better, at 0.60. Pairs that reacted in the laboratory were left out, though some are allowed here, such as Ti on MgO. The angle was not scored, and the height and the barrier are unchecked. Three pairs that were found later, on Y₂O₃ and BaTiO₃, were missed by 0.4 to 0.6 J/m², and leave those figures nearly as they are. Only 16 of the listed crystals were compared, so the rest are unchecked, as are films of Sb, Bi and compounds.", "properties": {"work of adhesion": {"bar": "missed, with an error in a change of 0.73 J/m² where at most 0.45 was allowed, and 73% of signs right where 80% were needed", "least_change_taken_as_resolved": "0.8 J/m²"}}, "failed": {"a work of adhesion's change between two substrates": "an error in a change of 0.68 J/m², against a bar of 0.45 and 0.60 for predicting no change"}}, "warnings": ["This face's ending names its highest atoms, or an ionic crystal's highest cation, which needn't make up its whole outer plane."], "work_of_adhesion_J_per_m2": 1.3, "work_to_part_J_per_m2": 1.3, "work_to_part_before_sides_relax_J_per_m2": 2.15, "work_to_part_by_PET_MAD_J_per_m2": 0.77, "given_back_as_sides_relax_J_per_m2": {"film": 0.32, "ceramic": 0.52}, "contact_angle_degrees": 129, "metal_surface_energy_J_per_m2": 3.55, "ceramic_surface_energy_mean_of_both_faces_J_per_m2": 1.41, "first_layer_above_highest_ceramic_atom_angstrom": 2.09, "first_layer_to_nearest_ceramic_atom": {"Ir–La": {"least_angstrom": 2.73, "mean_angstrom": 3.45, "film_atoms": 17, "film_atoms_near_the_least": 5, "near_means_within_angstrom": 0.35}, "Ir–O": {"least_angstrom": 1.9, "mean_angstrom": 3.07, "film_atoms": 17, "film_atoms_near_the_least": 5, "near_means_within_angstrom": 0.35}, "Ir–Si": {"least_angstrom": 4.77, "mean_angstrom": 5.55, "film_atoms": 17, "film_atoms_near_the_least": 4, "near_means_within_angstrom": 0.35}}, "in_the_top_angstrom_of_a_cell_of_the_bare_face": "2 La and 4 O", "area_angstrom2": 123.8, "film_principal_strains": [0.0227, -0.0311], "angle_as_laid_between_film_shortest_in_plane_bond_and_face_shortest_repeat_degrees": 10.8, "k_mesh": [3, 2, 1], "electron_barrier_with_HSE06_edges_eV": 3.06, "ceramic_HSE06_gap_on_its_mesh_eV": 6.28, "barrier_range_over_the_middle_atoms_eV": 0.74, "barrier_definition": "The bulk's HSE06 conduction edge, lined up on the electrostatic potential at the slab's middle atoms, less the slab's r²SCAN+rVV10 Fermi level. The range is the span of those atoms' line-ups. That span is between single sites of a thin, relaxed slab, and isn't the mean's error. In 173 test designs the innermost atoms alone moved the mean by at most about 0.25 eV.", "bulk_HSE06_and_r2SCAN_edges_seconds_on_16_CPUs": 377, "crystals": ["La₂SiO₅ is indexed in P21/c, with a = 9.288 Å, b = 7.463 Å, c = 7.031 Å, β = 108.5°, as DFT relaxed it. It started from the Materials Project's entry mp-5152, which PET-MAD relaxed first."], "structure_relaxed_by_PET_MAD": {"cell_angstrom": [[-4.079, 8.806, 0.0], [-9.984, -8.806, 0.0], [0.0, 0.0, 33.548]], "elements": ["La", "La", "O", "O", "O", "O", "La", "La", "O", "O", "O", "O", "La", "La", "O", "O", "O", "O", "La", "La", "Si", "Si", "O", "O", "O", "O", "O", "O", "O", "O", "Si", "Si", "La", "La", "O", "O", "O", "O", "La", "La", "O", "O", "O", "O", "La", "La", "O", "O", "O", "O", "La", "La", "Si", "Si", "O", "O", "O", "O", "O", "O", "O", "O", "Si", "Si", "La", "La", "O", "O", "O", "O", "La", "La", "O", "O", "O", "O", "La", "La", "O", "O", "O", "O", "La", "La", "Si", "Si", "O", "O", "O", "O", "O", "O", "O", "O", "Si", "Si", "La", "La", "O", "O", "O", "O", "La", "La", "O", "O", "O", "O", "La", "La", "O", "O", "O", "O", "La", "La", "Si", "Si", "O", "O", "O", "O", "O", "O", "O", "O", "Si", "Si", "Ir", "Ir", "Ir", "Ir", "Ir", "Ir", "Ir", "Ir", "Ir", "Ir", "Ir", "Ir", "Ir", "Ir", "Ir", "Ir", "Ir", "Ir", "Ir", "Ir", "Ir", "Ir", "Ir", "Ir", "Ir", "Ir", "Ir", "Ir", "Ir", "Ir", "Ir", "Ir", "Ir", "Ir", "Ir", "Ir", "Ir", "Ir", "Ir", "Ir", "Ir", "Ir", "Ir", "Ir", "Ir", "Ir", "Ir", "Ir", "Ir", "Ir", "Ir", "Ir", "Ir", "Ir", "Ir", "Ir", "Ir", "Ir", "Ir", "Ir", "Ir", "Ir", "Ir", "Ir", "Ir", "Ir", "Ir", "Ir"], "positions_angstrom": [[-6.613, -4.254, 19.802], [-3.859, 4.455, 19.824], [-4.748, -3.059, 19.294], [-10.804, -3.203, 20.157], [-6.173, 4.133, 20.195], [-8.57, -5.808, 19.57], [-4.71, -0.844, 19.644], [-11.482, -1.02, 19.715], [-9.906, 0.522, 18.682], [-2.903, 0.62, 18.83], [-3.659, 6.775, 20.08], [-7.123, -1.217, 20.065], [-5.092, 7.665, 18.197], [-8.113, -1.132, 17.961], [-9.48, 3.199, 18.113], [-2.464, 3.248, 18.117], [-7.887, -3.462, 17.952], [-4.924, 5.364, 17.903], [-7.284, 4.522, 18.187], [-10.085, -4.536, 18.303], [-9.638, 1.666, 17.589], [-2.582, 1.671, 17.658], [-3.134, -1.823, 17.423], [-10.339, -2.061, 17.596], [-5.654, -0.966, 17.274], [-12.733, -1.036, 17.37], [-8.296, 1.185, 16.77], [-1.19, 1.156, 16.954], [-10.816, 1.777, 16.433], [-3.729, 1.72, 16.462], [-4.434, -1.738, 16.433], [-11.531, -1.801, 16.499], [-6.935, -4.583, 16.103], [-3.996, 4.203, 16.081], [-6.249, 3.362, 16.079], [-9.214, -5.424, 16.121], [-4.762, -3.301, 16.064], [-11.897, -3.298, 15.968], [-8.986, -7.848, 15.798], [-6.03, 0.971, 15.737], [-4.764, 7.998, 15.093], [-7.732, -0.848, 15.117], [-4.211, -0.86, 15.091], [-11.18, -0.822, 15.263], [-9.562, 0.965, 14.376], [-2.519, 0.948, 14.367], [-8.12, -3.374, 14.262], [-5.165, 5.448, 14.255], [-9.716, 3.372, 14.229], [-2.687, 3.338, 14.215], [-7.494, 4.32, 14.287], [-10.457, -4.494, 14.3], [-4.978, 7.019, 13.835], [-7.945, -1.801, 13.839], [-7.358, 1.799, 13.768], [-10.301, -6.996, 13.786], [-11.92, 1.167, 13.527], [-4.878, 1.193, 13.517], [-2.159, -1.231, 12.948], [-9.21, -1.239, 12.968], [-6.719, -1.826, 12.747], [-3.752, 6.98, 12.744], [-9.089, -7.032, 12.667], [-6.136, 1.774, 12.667], [-6.604, -4.287, 12.341], [-3.652, 4.519, 12.341], [-4.338, -3.4, 12.32], [-11.37, -3.4, 12.32], [-5.952, 3.354, 12.268], [-8.905, -5.452, 12.268], [-4.502, -0.974, 12.122], [-11.533, -0.974, 12.122], [-10.022, 0.889, 11.376], [-2.99, 0.889, 11.376], [-9.37, -7.949, 11.379], [-6.418, 0.857, 11.379], [-5.06, 7.651, 10.564], [-8.013, -1.155, 10.564], [-9.311, 3.325, 10.448], [-2.279, 3.325, 10.448], [-7.836, -3.524, 10.501], [-4.884, 5.282, 10.501], [-7.174, 4.609, 10.467], [-10.127, -4.197, 10.467], [-9.661, 1.766, 10.079], [-2.63, 1.766, 10.079], [-3.204, -1.723, 9.864], [-10.235, -1.723, 9.864], [-5.644, -1.216, 10.015], [-12.676, -1.216, 10.015], [-8.483, 0.983, 9.232], [-1.452, 0.983, 9.232], [-10.855, 1.915, 8.947], [-3.824, 1.915, 8.947], [-4.551, -1.702, 8.93], [-11.583, -1.702, 8.93], [-6.79, -4.425, 8.369], [-3.837, 4.381, 8.369], [-6.275, 3.578, 8.479], [-9.228, -5.228, 8.479], [-4.596, -3.222, 8.367], [-11.627, -3.222, 8.367], [-9.043, -7.524, 8.968], [-6.09, 1.282, 8.968], [-4.46, 6.842, 8.183], [-7.412, -1.964, 8.183], [-4.664, -0.582, 7.728], [-11.696, -0.582, 7.728], [-9.475, 0.858, 6.802], [-2.443, 0.858, 6.802], [-7.882, -3.72, 6.354], [-4.929, 5.086, 6.354], [-9.086, 3.192, 6.811], [-2.054, 3.192, 6.811], [-7.34, 4.484, 6.644], [-10.292, -4.322, 6.644], [-4.742, 6.706, 6.583], [-7.695, -2.1, 6.583], [-6.774, 0.803, 6.786], [-9.726, -8.003, 6.786], [-11.446, 0.568, 5.5], [-4.415, 0.568, 5.5], [-2.007, -1.347, 6.141], [-9.038, -1.347, 6.141], [-6.294, -1.573, 5.8], [-13.325, -1.573, 5.8], [-12.601, -0.184, 6.276], [-5.57, -0.184, 6.276], [-6.493, 4.203, 22.169], [-8.74, 7.311, 22.434], [-9.272, 4.709, 22.415], [-9.69, 2.151, 22.377], [-11.038, 10.384, 22.337], [-11.489, 7.751, 22.101], [-12.011, 5.011, 22.364], [-12.955, 2.696, 21.429], [-12.78, 0.364, 22.304], [-14.243, 8.442, 22.367], [-14.688, 5.788, 22.181], [-15.18, 3.177, 22.356], [-15.582, 0.602, 22.365], [-6.111, 6.879, 22.344], [-17.506, 6.542, 22.151], [-17.798, 3.68, 22.433], [-8.338, 9.917, 22.388], [-4.911, 5.287, 24.147], [-7.18, 8.372, 24.242], [-7.586, 5.74, 24.197], [-8.047, 3.174, 24.178], [-9.491, 11.494, 24.208], [-9.935, 8.872, 24.204], [-10.439, 6.302, 24.18], [-10.809, 3.686, 24.249], [-11.261, 1.129, 24.264], [-12.576, 9.368, 24.193], [-13.098, 6.8, 24.087], [-13.599, 4.243, 24.246], [-13.993, 1.668, 24.235], [-14.421, -0.934, 24.192], [-15.831, 7.326, 24.128], [-16.251, 4.777, 24.193], [-16.701, 2.144, 24.249], [-6.512, 4.228, 26.131], [-8.778, 7.336, 26.131], [-9.233, 4.746, 26.131], [-9.688, 2.156, 26.131], [-11.045, 10.444, 26.131], [-11.5, 7.854, 26.131], [-11.955, 5.264, 26.131], [-12.409, 2.674, 26.131], [-12.864, 0.084, 26.131], [-14.221, 8.372, 26.131], [-14.676, 5.782, 26.131], [-15.131, 3.192, 26.131], [-15.586, 0.602, 26.131], [-6.057, 6.818, 26.131], [-17.398, 6.3, 26.131], [-17.852, 3.71, 26.131], [-8.323, 9.926, 26.131], [-4.923, 5.264, 28.048], [-7.19, 8.372, 28.048], [-7.645, 5.782, 28.048], [-8.1, 3.192, 28.048], [-9.457, 11.48, 28.048], [-9.912, 8.89, 28.048], [-10.366, 6.3, 28.048], [-10.821, 3.71, 28.048], [-11.276, 1.12, 28.048], [-12.633, 9.408, 28.048], [-13.088, 6.818, 28.048], [-13.543, 4.228, 28.048], [-13.998, 1.638, 28.048], [-14.452, -0.952, 28.048], [-15.81, 7.336, 28.048], [-16.264, 4.746, 28.048], [-16.719, 2.156, 28.048]]}, "structure_relaxed_by_DFT": {"cell_angstrom": [[-4.079, 8.806, 0.0], [-9.984, -8.806, 0.0], [0.0, 0.0, 33.548]], "elements": ["La", "La", "O", "O", "O", "O", "La", "La", "O", "O", "O", "O", "La", "La", "O", "O", "O", "O", "La", "La", "Si", "Si", "O", "O", "O", "O", "O", "O", "O", "O", "Si", "Si", "La", "La", "O", "O", "O", "O", "La", "La", "O", "O", "O", "O", "La", "La", "O", "O", "O", "O", "La", "La", "Si", "Si", "O", "O", "O", "O", "O", "O", "O", "O", "Si", "Si", "La", "La", "O", "O", "O", "O", "La", "La", "O", "O", "O", "O", "La", "La", "O", "O", "O", "O", "La", "La", "Si", "Si", "O", "O", "O", "O", "O", "O", "O", "O", "Si", "Si", "La", "La", "O", "O", "O", "O", "La", "La", "O", "O", "O", "O", "La", "La", "O", "O", "O", "O", "La", "La", "Si", "Si", "O", "O", "O", "O", "O", "O", "O", "O", "Si", "Si", "Ir", "Ir", "Ir", "Ir", "Ir", "Ir", "Ir", "Ir", "Ir", "Ir", "Ir", "Ir", "Ir", "Ir", "Ir", "Ir", "Ir", "Ir", "Ir", "Ir", "Ir", "Ir", "Ir", "Ir", "Ir", "Ir", "Ir", "Ir", "Ir", "Ir", "Ir", "Ir", "Ir", "Ir", "Ir", "Ir", "Ir", "Ir", "Ir", "Ir", "Ir", "Ir", "Ir", "Ir", "Ir", "Ir", "Ir", "Ir", "Ir", "Ir", "Ir", "Ir", "Ir", "Ir", "Ir", "Ir", "Ir", "Ir", "Ir", "Ir", "Ir", "Ir", "Ir", "Ir", "Ir", "Ir", "Ir", "Ir"], "positions_angstrom": [[-6.629, -4.165, 19.739], [-3.91, 4.385, 19.762], [-4.718, -3.065, 19.269], [-10.682, -3.133, 20.099], [-6.211, 4.016, 20.137], [-8.573, -5.799, 19.589], [-4.686, -0.844, 19.591], [-11.472, -1.013, 19.661], [-9.895, 0.544, 18.67], [-2.87, 0.622, 18.832], [-3.604, 6.701, 20.032], [-7.109, -1.264, 20.008], [-5.095, 7.656, 18.215], [-8.135, -1.117, 17.923], [-9.516, 3.229, 18.068], [-2.452, 3.246, 18.099], [-7.913, -3.449, 17.898], [-4.96, 5.362, 17.878], [-7.302, 4.497, 18.12], [-10.086, -4.526, 18.253], [-9.638, 1.684, 17.57], [-2.561, 1.664, 17.65], [-3.141, -1.805, 17.409], [-10.344, -2.046, 17.553], [-5.659, -0.965, 17.248], [-12.737, -1.025, 17.338], [-8.28, 1.214, 16.768], [-1.174, 1.152, 16.941], [-10.815, 1.758, 16.41], [-3.727, 1.706, 16.47], [-4.431, -1.734, 16.404], [-11.541, -1.803, 16.46], [-6.933, -4.598, 16.082], [-3.988, 4.188, 16.067], [-6.242, 3.346, 16.074], [-9.217, -5.432, 16.121], [-4.751, -3.304, 16.042], [-11.895, -3.321, 15.978], [-8.994, -7.864, 15.772], [-6.032, 0.963, 15.718], [-4.788, 8.004, 15.085], [-7.771, -0.85, 15.133], [-4.217, -0.856, 15.061], [-11.209, -0.847, 15.201], [-9.562, 0.961, 14.362], [-2.513, 0.939, 14.367], [-8.135, -3.381, 14.263], [-5.171, 5.439, 14.262], [-9.717, 3.375, 14.209], [-2.691, 3.34, 14.203], [-7.486, 4.313, 14.264], [-10.454, -4.498, 14.282], [-4.985, 7.012, 13.832], [-7.955, -1.805, 13.844], [-7.36, 1.798, 13.766], [-10.302, -6.992, 13.784], [-11.92, 1.163, 13.523], [-4.878, 1.19, 13.516], [-2.163, -1.244, 12.935], [-9.209, -1.24, 12.958], [-6.715, -1.826, 12.768], [-3.749, 6.972, 12.75], [-9.089, -7.032, 12.667], [-6.136, 1.774, 12.667], [-6.604, -4.287, 12.341], [-3.652, 4.519, 12.341], [-4.338, -3.4, 12.32], [-11.37, -3.4, 12.32], [-5.952, 3.354, 12.268], [-8.905, -5.452, 12.268], [-4.502, -0.974, 12.122], [-11.533, -0.974, 12.122], [-10.022, 0.889, 11.376], [-2.99, 0.889, 11.376], [-9.37, -7.949, 11.379], [-6.418, 0.857, 11.379], [-5.06, 7.651, 10.564], [-8.013, -1.155, 10.564], [-9.311, 3.325, 10.448], [-2.279, 3.325, 10.448], [-7.836, -3.524, 10.501], [-4.884, 5.282, 10.501], [-7.174, 4.609, 10.467], [-10.127, -4.197, 10.467], [-9.661, 1.766, 10.079], [-2.63, 1.766, 10.079], [-3.204, -1.723, 9.864], [-10.235, -1.723, 9.864], [-5.644, -1.216, 10.015], [-12.676, -1.216, 10.015], [-8.483, 0.983, 9.232], [-1.452, 0.983, 9.232], [-10.855, 1.915, 8.947], [-3.824, 1.915, 8.947], [-4.551, -1.702, 8.93], [-11.583, -1.702, 8.93], [-6.79, -4.425, 8.369], [-3.837, 4.381, 8.369], [-6.275, 3.578, 8.479], [-9.228, -5.228, 8.479], [-4.596, -3.222, 8.367], [-11.627, -3.222, 8.367], [-9.043, -7.524, 8.968], [-6.09, 1.282, 8.968], [-4.46, 6.842, 8.183], [-7.412, -1.964, 8.183], [-4.664, -0.582, 7.728], [-11.696, -0.582, 7.728], [-9.475, 0.858, 6.802], [-2.443, 0.858, 6.802], [-7.882, -3.72, 6.354], [-4.929, 5.086, 6.354], [-9.086, 3.192, 6.811], [-2.054, 3.192, 6.811], [-7.34, 4.484, 6.644], [-10.292, -4.322, 6.644], [-4.742, 6.706, 6.583], [-7.695, -2.1, 6.583], [-6.774, 0.803, 6.786], [-9.726, -8.003, 6.786], [-11.446, 0.568, 5.5], [-4.415, 0.568, 5.5], [-2.007, -1.347, 6.141], [-9.038, -1.347, 6.141], [-6.294, -1.573, 5.8], [-13.325, -1.573, 5.8], [-12.601, -0.184, 6.276], [-5.57, -0.184, 6.276], [-6.473, 4.208, 22.123], [-8.738, 7.303, 22.398], [-9.245, 4.718, 22.374], [-9.659, 2.14, 22.313], [-11.019, 10.391, 22.277], [-11.457, 7.766, 22.069], [-11.991, 5.064, 22.349], [-12.947, 2.673, 21.439], [-12.788, 0.282, 22.284], [-14.211, 8.414, 22.322], [-14.644, 5.774, 22.124], [-15.179, 3.188, 22.299], [-15.592, 0.6, 22.286], [-6.074, 6.851, 22.281], [-17.465, 6.469, 22.12], [-17.802, 3.69, 22.401], [-8.312, 9.919, 22.328], [-4.907, 5.279, 24.087], [-7.141, 8.359, 24.147], [-7.554, 5.734, 24.121], [-8.034, 3.165, 24.108], [-9.479, 11.48, 24.13], [-9.924, 8.87, 24.114], [-10.419, 6.294, 24.116], [-10.789, 3.676, 24.166], [-11.232, 1.121, 24.171], [-12.56, 9.368, 24.122], [-13.08, 6.795, 24.044], [-13.576, 4.226, 24.175], [-13.982, 1.666, 24.144], [-14.416, -0.941, 24.106], [-15.816, 7.331, 24.068], [-16.225, 4.772, 24.115], [-16.681, 2.142, 24.172], [-6.494, 4.222, 26.064], [-8.76, 7.33, 26.064], [-9.215, 4.74, 26.064], [-9.67, 2.15, 26.064], [-11.027, 10.438, 26.064], [-11.482, 7.848, 26.064], [-11.937, 5.258, 26.064], [-12.391, 2.668, 26.064], [-12.846, 0.078, 26.064], [-14.203, 8.366, 26.064], [-14.658, 5.776, 26.064], [-15.113, 3.186, 26.064], [-15.568, 0.596, 26.064], [-6.039, 6.812, 26.064], [-17.38, 6.294, 26.064], [-17.834, 3.704, 26.064], [-8.305, 9.92, 26.064], [-4.905, 5.258, 27.981], [-7.172, 8.366, 27.981], [-7.627, 5.776, 27.981], [-8.082, 3.186, 27.981], [-9.439, 11.474, 27.981], [-9.894, 8.884, 27.981], [-10.348, 6.294, 27.981], [-10.803, 3.704, 27.981], [-11.258, 1.114, 27.981], [-12.615, 9.402, 27.981], [-13.07, 6.812, 27.981], [-13.525, 4.222, 27.981], [-13.98, 1.632, 27.981], [-14.434, -0.958, 27.981], [-15.792, 7.33, 27.981], [-16.246, 4.74, 27.981], [-16.701, 2.15, 27.981]]}, "notes_on_the_results": {"warnings": ["The ceramic's top, from which the height is taken, is at its highest O, and 0.36 Å above the bare face's. Of the atoms in its outer 1 Å, 4 of 8 O have risen by 0.28 to 0.38 Å, 2 of 4 La have risen by 0.15 to 0.22 Å and 3 of 8 O have sunk by 0.11 to 0.47 Å. The rest have kept their heights within 0.1 Å."]}, "run_times": ["search of a film's placings with PET-MAD (196 atoms): 156 s on 16 vCPUs (Intel Xeon).", "r²SCAN+rVV10 relaxation of a slab, 5 runs (68 to 196 atoms): 44 to 1,115 s each on 16 vCPUs (AMD EPYC).", "r²SCAN+rVV10 levels of a slab (196 atoms): 175 s on 16 vCPUs (AMD EPYC)."]}